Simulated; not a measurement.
{"formula": "Sc3AuCN", "space_group": "P-3m1", "property": "plasma frequency and Fermi velocity", "method": {"name": "r²SCAN", "program": "The DFT code and BoltzTraP2 26.3.1", "known_error": "In our tests on 28 metals, its plasma frequencies missed the measured ones by 13% in the median and were mostly too high, most of all in the magnets Fe and FeSn, at 1.7 and 2.6 times the measured."}, "notes": ["BoltzTraP2 interpolated the bands from 1171 irreducible k-points. The sums over the Fermi surface are at 300 K, without spin–orbit coupling. The plasma frequency is Drude's, unscreened. All electrons are taken to have one mean free path λ, which isn't calculated. Correlations that make electrons heavier are left out.", "These are the figures of the magnetic order that is given, and can change much with that order."], "structure": {"cell": {"a": 3.308, "c": 18.853}, "sites": [["Sc", "1a", 0, 0, 0], ["Sc", "1b", 0, 0, 0.5], ["Sc", "2d", "1/3", "2/3", 0.13], ["Sc", "2d", "1/3", "2/3", 0.3661], ["Au", "2c", 0, 0, 0.2429], ["C", "2d", "1/3", "2/3", 0.5766], ["N", "2d", "1/3", "2/3", 0.9299]], "relaxed_in": "r²SCAN", "starting_structure": "a calculated one from the Open Quantum Materials Database"}, "values": {"plasma_frequency_eV": 2.43, "rms_fermi_velocity_1e5_m_per_s": 3.41, "resistivity_times_mean_free_path_1e-16_ohm_m2": 35.1, "lowest_plasma_frequency_eV": 0.58, "highest_plasma_frequency_eV": 2.95, "resistivity_times_mean_free_path_along_best_axis_1e-16_ohm_m2": 23.9, "resistivity_times_mean_free_path_along_worst_axis_1e-16_ohm_m2": 578}, "ground_state": {"method": "r²SCAN", "program": "dft", "energy_above_hull_meV_per_atom": 96, "magnetic_order": "antiferromagnetic"}, "notes_on_the_results": {"notes": ["The plasma frequency is 2.95 eV in the ab plane and 0.58 along c, with a root mean square of 2.43. On their own k-mesh, these sums have 0.29 states per eV and atom at the Fermi level.", "The resistivity times λ is 23.9 × 10⁻¹⁶ Ω m² in the ab plane and 578 along c, with a harmonic mean of 35.1.", "The remaining notes are on the crystal's structure and ground state.", "Each spin is spread over several atoms or lies between them. The spin density's absolute value adds up to 0.50 μB per formula unit, and the moments within atomic spheres, without their signs, to 0.17. The state that counts as parallel spins has a net moment of 0.42 μB per formula unit. DFT often gives a metal weak moments that the real one lacks, so this one's may not be real."]}, "run_times": {"this_property": ["r²SCAN single point with band energies (24 atoms, 450 k-points, bands at 27 k-points, spin-polarised): 6.1 min on 4 vCPUs (Intel Xeon).", "r²SCAN single point with band energies, 11 runs (24 atoms, 450 k-points, spin-polarised): from 57 s (bands at 88 k-points) to 6.9 min (bands at 390 k-points) on 16 vCPUs (Intel Xeon), summing to 33 min.", "BoltzTraP2, band interpolation and Boltzmann transport, 5 runs (24 atoms): from 9 s (26 bands, 182 irreducible k-points) to 18 s (26 bands, 1,171 irreducible k-points) on 4 vCPUs (AMD EPYC), summing to 62 s.", "Together these used 9.2 vCPU-hours."]}}